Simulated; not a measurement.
{"formula": "Y2Rh2CuSi3", "space_group": "Amm2", "property": "relaxed structure and formation energy", "method": {"name": "r²SCAN", "program": "dft", "known_error": "On alloys and other crystals with few anions or none in our tests, it missed measured formation enthalpies by 0.05 eV per atom and volumes by 1.5% on average. Its competing phases and elements may have used one too. Put on one zero, their energies agreed within 0.13 meV per atom in nine of ten, but about one magnetic run in fifty ended in another state."}, "notes": ["A learned potential took the relaxation's first steps, and DFT finished it. No distortion of lower symmetry was looked for, except any that an order of spins or orbitals brings, so the crystal may be unstable against one.", "The hull is built from a list of measured and predicted phases of these elements, in the same method. Most of those were relaxed by a learned potential and then loosely by DFT, which in a few left the potential's cell as it was.", "In our tests the cohesive energies of 22 transition metals missed by 0.4 eV per atom on average, and a compound carries its elements' errors in proportion.", "The states at the Fermi level are averaged over about 0.1 eV.", "A label such as Y1 counts that element's sites, in the structure's order.", "The formation energy is relative to hcp Y (ferromagnetic in r²SCAN, unlike the real metal; the moments lower that metal by about 40 meV per Y atom), fcc Rh, fcc Cu and diamond Si.", "Our list of phases has no other structure of this formula, so none was compared."], "structure": {"cell": {"a": 4.041, "b": 4.026, "c": 16.835}, "sites": [["Y", "2a", 0, 0, 0], ["Y", "2b", 0.5, 0, 0.2058], ["Rh", "2a", 0, 0, 0.3529], ["Rh", "2b", 0.5, 0, 0.8522], ["Cu", "2a", 0, 0, 0.6365], ["Si", "2a", 0, 0, 0.7755], ["Si", "2b", 0.5, 0, 0.4284], ["Si", "2b", 0.5, 0, 0.5709]], "relaxed_in": "r²SCAN", "before_relaxation": {"source": "a guess, made by putting other elements into another crystal's structure, and relaxing or resizing it with learned potentials", "space_group": "Amm2", "cell": {"a": 4.039, "b": 4.021, "c": 16.842}, "sites": [["Y", "2a", 0, 0, 0], ["Y", "2b", 0.5, 0, 0.2058], ["Rh", "2a", 0, 0, 0.3529], ["Rh", "2b", 0.5, 0, 0.8518], ["Cu", "2a", 0, 0, 0.6369], ["Si", "2a", 0, 0, 0.7752], ["Si", "2b", 0.5, 0, 0.4279], ["Si", "2b", 0.5, 0, 0.5708]]}}, "values": {"formation_energy_eV_per_atom": -1.025, "energy_above_hull_meV_per_atom": 0, "cohesive_energy_eV_per_atom": 5.65, "band_gap_eV": 0.0, "states_at_fermi_level_per_eV_per_atom": 0.37, "unenhanced_sommerfeld_coefficient_mJ_per_K2_per_mol_of_atoms": 0.88, "density_g_per_cm3": 6.44, "volume_Å3_per_atom": 17.12, "magnetic_order": "none", "dimensions_of_bonding": 3, "is_polar": true, "nearest_neighbours_Å": {"Cu–Si": 2.3, "Rh–Si": 2.39, "Y–Si": 3.04, "Y–Cu": 3.06}, "neighbours": {"Y1": "2 Cu at 3.06 Å, 8 Si (4 at 3.09 and 4 at 3.10 Å) and 4 Rh (2 at 3.19 and 2 at 3.21 Å)", "Y2": "6 Si (2 at 3.04 and 4 at 3.08 Å), 4 Cu at 3.08 Å and 4 Rh (2 at 3.18 and 2 at 3.20 Å)", "Rh1 and Rh2": "4 Si at 2.39 to 2.40 Å, 4 Rh at 2.85 Å and 4 Y at 3.18 to 3.21 Å", "Cu": "3 Si (2 at 2.30 and 1 at 2.34 Å) and 6 Y (2 at 3.06 and 4 at 3.08 Å)", "Si1": "1 Cu at 2.34 Å, 4 Rh at 2.40 Å and 4 Y at 3.08 Å", "Si2": "4 Rh at 2.39 Å, 1 Si at 2.40 Å and 4 Y at 3.10 Å", "Si3": "2 Cu at 2.30 Å, 1 Si at 2.40 Å and 6 Y (2 at 3.04 and 4 at 3.09 Å)"}, "lowest_mixture_of_other_formulas": [{"formula": "YRh2Si2", "space_group": "I4/mmm", "share_of_atoms": 0.625, "formation_energy_eV_per_atom": -1.194, "structure_is_from": "the Materials Project"}, {"formula": "YCuSi", "space_group": "P6_3/mmc", "share_of_atoms": 0.375, "formation_energy_eV_per_atom": -0.736, "structure_is_from": "the Materials Project"}], "energy_above_that_mixture_meV_per_atom": -3}, "notes_on_the_results": {"notes": ["The relaxed crystal is itself among the listed phases, one built by analogy with a form of Nd₂Rh₂CuSi₃.", "No lower state came from starting with parallel or opposed spins."]}, "run_times": {"relaxation_and_ground_state": ["The learned potential PET-MAD, first guess at the structure, which DFT may not use (8 atoms): 13 s on 4 vCPUs (AMD EPYC).", "r²SCAN single point, 8 runs (8 atoms): from 13 s (280 k-points, light settings) to 32 s (576 k-points) on 4 vCPUs (AMD EPYC), summing to 3.0 min.", "r²SCAN single point, 4 runs (16 atoms, 144 k-points, spin-polarised, light settings): 20 to 32 s each on 16 vCPUs (AMD EPYC), summing to 96 s.", "r²SCAN relaxation (8 atoms, 270 k-points, 5 steps): 12 s on 16 vCPUs (AMD EPYC).", "r²SCAN single point with band energies (8 atoms, 320 k-points, bands at 292 k-points): 18 s on 16 vCPUs (AMD EPYC).", "Together these used 47 vCPU-minutes."]}}